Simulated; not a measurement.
{"formula": "Ba2MnUO6", "space_group": "Fm-3m", "property": "phonon spectrum", "method": {"name": "harmonic phonons by finite displacements in r²SCAN+U", "program": "Our DFT code for the forces and phonopy 4.13 for the interpolation, with our own scripts for the force constants and sums", "known_error": "In our tests of r²SCAN, 11 of 136 crystals with a measured structure had an imaginary mode, and in 7 crystals whose lowest mode was at 20i to 73i cm⁻¹, VASP's lay within 9 cm⁻¹ of it."}, "notes": ["The force constants are from frozen waves at 3 distinct wavevectors, on a superlattice that is at least 11 Å across.", "The LO–TO splitting is from Born charges and ε∞ found by perturbation theory in our DFT code with PBEsol+U, on the crystal as relaxed in PBEsol+U, with a U of 3.9 eV on Mn, so the longitudinal modes and the highest frequency are less sure than the rest.", "The zone's boundary is listed only where a wave doubles the cell.", "The dispersion's lines are in the reciprocal axes of the conventional cell, and run from Γ up to the wave that doubles the primitive cell. A point with * is interpolated, which is least sure for the lowest branches, and can make a real mode imaginary. At ζ = 0 the longitudinal modes have their shift for that direction.", "A negative frequency is an imaginary one.", "The vibrations are calculated without spin–orbit coupling, which can shift them with such heavy atoms.", "The remaining notes are on the crystal's structure and ground state.", "In our tests on oxides of divalent Mn or Ni, the gap in r²SCAN with a U was mostly too narrow, by up to 1.8 eV.", "r²SCAN+U can choose the wrong magnetic order, or give one to a crystal that really has none."], "caution": "Some of these results are doubtful; see the notes after them.", "structure": {"cell": {"a": 8.484}, "sites": [["Ba", "8c", 0.25, 0.25, 0.25], ["Mn", "4a", 0, 0, 0], ["U", "4b", 0.5, 0.5, 0.5], ["O", "24e", 0.2542, 0, 0]], "relaxed_in": "r²SCAN+U (U = 1.7 eV on Mn and 1 eV on uranium)", "starting_structure": "a calculated one from the Materials Project"}, "values": {"has_imaginary_modes": true, "most_imaginary_frequency_cm-1": -84, "most_imaginary_at": "Γ", "highest_frequency_cm-1": 705, "optical_frequencies_at_gamma_cm-1": [-84, -84, -84, 90, 90, 90, 92, 92, 92, 211, 211, 211, 217, 217, 217, 260, 260, 260, 325, 325, 325, 388, 388, 548, 548, 548, 705], "frequencies_at_zone_boundary_cm-1": {"X": [-42, 71, 72, 72, 73, 73, 103, 103, 120, 126, 189, 189, 192, 192, 193, 234, 241, 241, 260, 260, 273, 273, 328, 368, 388, 545, 545, 561, 597, 688], "L": [62, 62, 78, 78, 82, 94, 96, 104, 104, 106, 106, 142, 174, 207, 207, 208, 226, 226, 278, 278, 288, 288, 338, 366, 467, 467, 498, 498, 663, 701]}, "dispersion_cm-1": {"(ζ, 0, 0)": {"ζ = 0": [-84, -84, -84, 0, 0, 0, 90, 90, 90, 92, 92, 127, 211, 211, 211, 217, 217, 231, 260, 260, 324, 325, 325, 325, 388, 388, 548, 548, 650, 705], "ζ = 1/2*": [-67, 52, 52, 80, 80, 82, 86, 91, 91, 99, 99, 138, 203, 214, 214, 221, 221, 223, 259, 259, 308, 308, 323, 347, 388, 468, 546, 546, 632, 701], "ζ = 1": [-42, 71, 72, 72, 73, 73, 103, 103, 120, 126, 189, 189, 192, 192, 193, 234, 241, 241, 260, 260, 273, 273, 328, 368, 388, 545, 545, 561, 597, 688]}, "(ζ, ζ, 0)": {"ζ = 0": [-84, -84, -84, 0, 0, 0, 90, 90, 90, 92, 92, 127, 211, 211, 211, 217, 217, 231, 260, 260, 324, 325, 325, 325, 388, 388, 548, 548, 650, 705], "ζ = 1/2*": [58, 67, 71, 81, 85, 90, 98, 101, 103, 106, 108, 132, 193, 202, 209, 217, 226, 249, 255, 259, 295, 302, 343, 345, 440, 468, 498, 548, 648, 698], "ζ = 1": [-42, 71, 72, 72, 73, 73, 103, 103, 120, 126, 189, 189, 192, 192, 193, 234, 241, 241, 260, 260, 273, 273, 328, 368, 388, 545, 545, 561, 597, 688]}, "(ζ, ζ, ζ)": {"ζ = 0": [-84, -84, -84, 0, 0, 0, 90, 90, 90, 92, 92, 127, 211, 211, 211, 217, 217, 231, 260, 260, 324, 325, 325, 325, 388, 388, 548, 548, 650, 705], "ζ = 1/4*": [-23, 41, 41, 43, 43, 80, 85, 85, 87, 100, 100, 121, 198, 212, 212, 222, 225, 225, 252, 252, 314, 314, 328, 349, 421, 421, 531, 531, 656, 703], "ζ = 1/2": [62, 62, 78, 78, 82, 94, 96, 104, 104, 106, 106, 142, 174, 207, 207, 208, 226, 226, 278, 278, 288, 288, 338, 366, 467, 467, 498, 498, 663, 701]}}, "density_of_states": {"bin_width_cm-1": 40, "percent_of_modes": [1, 14, 17, 6, 6, 13, 10, 5, 6, 1, 2, 3, 3, 5, 0, 1, 2, 3], "percent_imaginary": 1.2}, "mean_frequency_cm-1": null, "zero_point_energy_meV_per_atom": null, "vibrational_entropy_J_per_K_mol_atoms": null, "isochoric_heat_capacity_J_per_K_mol_atoms": null}, "ground_state": {"method": "r²SCAN+U", "program": "our DFT code", "energy_above_hull_meV_per_atom": 0, "magnetic_order": "ferromagnetic"}, "notes_on_the_results": {"notes": ["There are imaginary modes at 2 of the 3 wavevectors that were calculated. The lowest calculated mode is 84i cm⁻¹ at Γ. It has 100% of its kinetic energy on O. O moves furthest. So the crystal would distort at 0 K, unless zero-point motion prevents it. Heat can make such a structure stable, which harmonic phonons can't show.", "The optical frequencies at Γ are without the shift of the longitudinal modes, which takes none above the highest.", "The sums over the modes don't count as values, since they need every mode to be real. With every imaginary mode, which is 1.2% of all, taken as a real one of the same size, the sums over the zone give a mean frequency of 250 cm⁻¹, a zero-point energy of 46.4 meV per atom, and at 298 K an entropy of 28.9 and a heat capacity of 21.4 J/(K·mol of atoms). The lowest gap in the spectrum runs from 368 to 388 cm⁻¹.", "The forces are those of its calculated ferromagnetic order at 0 K."]}, "run_times": {"this_property": ["Our DFT code, r²SCAN+U single point (10 atoms, 6×6×6 k-mesh, spin-polarised): 19 s on 4 vCPUs (AMD EPYC).", "Our DFT code, r²SCAN+U single point, 12 runs (spin-polarised): from 42 s (10 atoms, 6×6×6 k-mesh) to 95 s (20 atoms, 108 k-points) on 16 vCPUs (AMD EPYC), summing to 14 min.", "Our DFT code, PBEsol+U single point, 2 runs (10 atoms, spin-polarised): 7 s (4×4×4 k-mesh) and 16 s (7×7×7 k-mesh) on 4 vCPUs (AMD EPYC).", "Our DFT code, PBEsol+U relaxation (10 atoms, 5×5×5 k-mesh, spin-polarised, 5 steps): 23 s on 4 vCPUs (AMD EPYC).", "Our DFT code, PBEsol+U single point with band energies, 3 runs (10 atoms, 7×7×7 k-mesh, spin-polarised): from 16 s (bands at 11 k-points) to 18 s (bands at 50 k-points) on 4 vCPUs (AMD EPYC), summing to 51 s.", "Our DFT code, PBEsol+U DFPT permittivity and Born charges with their ground state (10 atoms, 6×6×6 k-mesh, 6×6×6 k-mesh for the field's response in a reduced basis, 10×10×10 k-mesh for the sum of the electric susceptibility, spin-polarised): 1.8 min on 16 vCPUs (AMD EPYC).", "phonopy, phonon spectrum and thermal properties from given force constants (10 atoms): 2 s on 4 vCPUs (Intel Xeon).", "phonopy, phonon density of states from given force constants (10 atoms): 2 s on 4 vCPUs (Intel Xeon).", "phonopy, phonon dispersion from given force constants (10 atoms): 2 s on 4 vCPUs (Intel Xeon).", "Together these used 4.4 vCPU-hours."]}}